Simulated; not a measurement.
{"material": "MoSSe on ZrSe₂", "family": "stacked monolayers of transition-metal dichalcogenides", "design": {"first": "ZrSe2", "second": "MoSSe"}, "what": "The band offsets of one monolayer on another. The barrier for an electron is the second sheet's conduction edge less the first's, and for a hole the first's valence edge less the second's. Where a sheet's two faces are of different elements, the one named last faces the other sheet. A polar sheet's free structure may be given either way up. No sheet's stability was tested. Structures are Cartesian, in Å.", "method": "Each free sheet is relaxed in r²SCAN+rVV10 within its structure type, after a rough relaxation in PBEsol. Its band edges against the vacuum are HSE06's, with r²SCAN's shift by spin–orbit coupling. A slightly strained common cell, relaxed in r²SCAN+rVV10, adds the dipole that joining makes. It stands for a twisted or incommensurate stack, on which the spacing and binding depend. The sheets' mixing of states and screening of each other are left out, as are excitons, and an alloy is one ordered cell. All is in VASP, without spin polarisation.", "check_against_measurements": {"summary": "Five measured barriers for electrons, all between dichalcogenides of Mo, W or Pt, were missed by 0.07 eV on average, and the difference between two that share a sheet by 0.13 eV, against 0.29 for predicting no change. Three are differences of excitons' energies that neglect their binding, so are probably too small (Baranowski 2017, Catanzaro 2023, Zhao 2024), one is converted from a valence offset (Li 2021, with Goryca 2019's gaps), and the only one from tunnelling spectra was missed by 0.26 eV (Zhang 2025). No polar sheet, no sheet of Zr, Hf or Pd, and no gap or binding energy was checked.", "properties": {"barrier for electrons": {"bar": "missed, with only five measured junctions and four independent changes, where it asks for six of each (their error in a change was 0.13 eV, against 0.29 for predicting none)", "least_change_taken_as_resolved": "0.3 eV"}}, "failed": {"barrier for holes": "an error in a change of 1.12 eV, against a bar of 0.35 and 1.07 for predicting no change, mostly through three doubtful measurements among nine"}}, "first": {"name": "ZrSe2", "formula": "ZrSe2", "structure_type": "octahedra, like CdI₂", "edges_against_the_facing_vacuum_eV": {"r2SCAN": {"valence": -5.984, "conduction": -5.126}, "HSE06": {"valence": -6.212, "conduction": -4.981}, "HSE06_with_spin_orbit_shift": {"valence": -6.053, "conduction": -4.978}}, "edges_in_this_cell's_zone": ["Γ", "M"], "gap_eV": 1.075, "least_direct_gap_eV": 1.757, "vacuum_rise_from_far_to_facing_side_eV": -0.0, "before_relaxing": {"symbols": ["Se", "Zr", "Se"], "cell": [[3.8896, 0.0, 0.0], [-1.9448, 3.368492, 0.0], [0.0, 0.0, 17.069465]], "positions": [[0.0, 2.245662, 7.0], [0.0, 0.0, 8.534733], [1.9448, 1.122831, 10.069465]]}, "relaxed": {"symbols": ["Se", "Zr", "Se"], "cell": [[3.796468, 0.0, 0.0], [-1.898234, 3.287837, 0.0], [0.0, 0.0, 17.132523]], "positions": [[-0.0, 2.191892, 7.0], [-0.0, 0.0, 8.566262], [1.898234, 1.095946, 10.132523]]}}, "second": {"name": "MoSSe", "formula": "MoSeS", "structure_type": "trigonal prisms, like MoS₂", "edges_against_the_facing_vacuum_eV": {"r2SCAN": {"valence": -5.475, "conduction": -3.816}, "HSE06": {"valence": -5.696, "conduction": -3.662}, "HSE06_with_spin_orbit_shift": {"valence": -5.606, "conduction": -3.668}}, "edges_in_this_cell's_zone": ["K", "K"], "gap_eV": 1.938, "least_direct_gap_eV": 1.938, "vacuum_rise_from_far_to_facing_side_eV": -0.748, "before_relaxing": {"symbols": ["S", "Mo", "Se"], "cell": [[3.1571, 0.0, 0.0], [-1.57855, 2.734129, 0.0], [0.0, 0.0, 17.374148]], "positions": [[-0.0, 1.822753, 7.0], [0.0, 0.0, 8.576602], [-0.0, 1.822753, 10.374148]]}, "relaxed": {"symbols": ["S", "Mo", "Se"], "cell": [[3.239897, 0.0, 0.0], [-1.619949, 2.805833, 0.0], [0.0, 0.0, 17.215508]], "positions": [[-0.0, 1.870555, 7.0], [-0.0, 0.0, 8.522285], [-0.0, 1.870555, 10.215508]]}}, "alignment": "type II, with electrons in ZrSe₂ and holes in MoSSe, 0.72 eV apart", "barriers_from_first_into_second_eV": {"electron": 1.218, "hole": -0.355}, "stack": {"principal_strains": [[-0.0073, -0.0073], [0.0074, 0.0074]], "spacing_A": 3.452, "rigid_binding_meV_per_A2": 15.76, "rise_of_second_sheet_by_the_dipole_eV": -0.092, "before_relaxing": {"symbols": ["Se", "Zr", "Se", "Se", "Zr", "Se", "Se", "Zr", "Se", "S", "Mo", "Se", "S", "Mo", "Se", "S", "Mo", "Se", "S", "Mo", "Se"], "cell": [[6.52791, 0.0, 0.0], [-3.263955, 5.653336, 0.0], [0.0, 0.0, 23.624031]], "positions": [[2.175971, 3.768891, 7.0], [0.0, 3.768891, 8.566262], [1.087985, 1.884445, 10.132523], [2.175971, 0.0, 7.0], [0.0, 0.0, 8.566262], [-2.17597, 3.768891, 10.132523], [-1.087984, 1.884445, 7.0], [3.263955, 1.884445, 8.566262], [4.35194, -0.0, 10.132523], [0.31, 2.054445, 16.624031], [-1.321977, 2.996668, 15.101746], [0.31, 2.054445, 13.408523], [3.573955, 2.054445, 16.624031], [1.941978, 2.996668, 15.101746], [3.573955, 2.054445, 13.408523], [-1.321978, 4.881113, 16.624031], [0.31, 0.17, 15.101746], [-1.321978, 4.881113, 13.408523], [1.941977, 4.881113, 16.624031], [3.573955, 0.17, 15.101746], [1.941977, 4.881113, 13.408523]]}, "relaxed": {"symbols": ["Se", "Zr", "Se", "Se", "Zr", "Se", "Se", "Zr", "Se", "S", "Mo", "Se", "S", "Mo", "Se", "S", "Mo", "Se", "S", "Mo", "Se"], "cell": [[6.52791, 0.0, 0.0], [-3.263955, 5.653336, 0.0], [0.0, 0.0, 23.805755]], "positions": [[2.176069, 3.769469, 7.000313], [8.3e-05, 3.769188, 8.576286], [1.091527, 1.883657, 10.15073], [2.17603, -0.000636, 7.0], [0.000299, 0.000127, 8.577093], [-2.176652, 3.768153, 10.156488], [-1.088038, 1.884589, 7.000474], [3.263728, 1.884179, 8.574515], [4.349417, 0.001626, 10.154838], [0.309617, 2.054486, 16.805755], [-1.323468, 2.997648, 15.29124], [0.305351, 2.055441, 13.611393], [3.573856, 2.054378, 16.805258], [1.942022, 2.995705, 15.291403], [3.573453, 2.053274, 13.602621], [-1.321854, 4.881411, 16.805263], [0.310379, 0.169821, 15.291327], [-1.319482, 4.883987, 13.604476], [1.942242, 4.880847, 16.805443], [3.575018, 0.170063, 15.290713], [1.944138, 4.878162, 13.607114]]}}, "run_times": ["r²SCAN+rVV10 relaxation of a free sheet in VASP, on 8×8 k-points (3 atoms): 303 s on 16 vCPUs (Intel Xeon).", "r²SCAN and HSE06 bands of a free sheet in VASP, on 12×12 k-points (3 atoms): 206 s on 16 vCPUs (AMD EPYC).", "r²SCAN bands of a free sheet with spin–orbit coupling in VASP, on 24×24 k-points (3 atoms): 168 s on 16 vCPUs (AMD EPYC).", "r²SCAN+rVV10 relaxation of a free sheet in VASP, on 10×10 k-points (3 atoms): 259 s on 16 vCPUs (AMD EPYC).", "r²SCAN and HSE06 bands of a free sheet in VASP, on 18×18 k-points (3 atoms): 279 s on 16 vCPUs (Intel Xeon).", "r²SCAN bands of a free sheet with spin–orbit coupling in VASP, on 36×36 k-points (3 atoms): 435 s on 16 vCPUs (Intel Xeon).", "r²SCAN+rVV10 search for the stack's spacing in VASP, on 4×4 k-points (21 atoms): 881 s on 16 vCPUs (AMD EPYC).", "r²SCAN+rVV10 relaxation of the stack in VASP, on 4×4 k-points (21 atoms): 464 s on 16 vCPUs (Intel Xeon).", "r²SCAN+rVV10 energy and dipole of the stack in VASP, on 4×4 k-points (21 atoms): 379 s on 16 vCPUs (AMD EPYC).", "r²SCAN+rVV10 energy and dipole of the stack's lower sheet in VASP, on 4×4 k-points (9 atoms): 163 s on 16 vCPUs (Intel Xeon).", "r²SCAN+rVV10 energy and dipole of the stack's upper sheet in VASP, on 4×4 k-points (12 atoms): 164 s on 16 vCPUs (AMD EPYC)."]}